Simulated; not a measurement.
{"fragment": "Ru(CH2C(CH)CH2)(CO)3", "formula": "RuC7H5O3", "face": "Ru(10-11)", "about": "Part of a network of reactions for the thermal atomic layer deposition of Ru on itself. The slab was cut from the crystal at rev-vdW-DF2's lattice (a = 2.711, c = 4.276 Å), and is 6.5 Å thick, with its lowest 50% of atoms held. In rev-vdW-DF2 its surface energy is 10% above that of the lowest face that was tried, (0001). In rev-vdW-DF2's tests of this slab with Cl, CO and an adatom, a finer k-mesh than the energies' moved an energy of adsorption by up to 0.02 eV (1.0%), a wider cell (where the site was the same) by 0.008 eV (0.4%), and more held layers by 0.09 eV (4.8%), where the percentages are of those energies' mean size.", "method": "Plane-wave PAW DFT. rev-vdW-DF2 made the structures and vibrations, from starts that learned potentials proposed, and r²SCAN+rVV10, optB88-vdW and RPBE are single points on those structures. optB88-vdW is close kin to rev-vdW-DF2, so their agreement shows little, and RPBE has no dispersion, so it binds large fragments too weakly. A star marks what is adsorbed. Each fragment is alone in its cell on a clean face, where a film that grows is crowded and rough. Energies are electronic, with no zero-point energy unless they say so. The slab is Ru96, with its lowest 48 atoms held, in a cell of 1.59 nm² by 25 Å, with a dipole correction. Its k-mesh is 2×2 shifted for structures and 2×2 shifted for energies, which are extrapolated from a Gaussian smearing of 0.2 eV. Each energy had a search for lower electronic states. rev-vdW-DF2's also tested for a magnet, and the other methods have spin only where it found one. Free molecules and solids were relaxed in rev-vdW-DF2 too, in cells and meshes of their own, and each method has one cutoff for them and the slab. Atoms count as bonded within 1.22 times the sum of their covalent radii plus 0.1 Å, and hollows of different stacking aren't told apart. Wavenumbers are with the slab held still, so by the reduced mass the stretch of a bond to one of its atoms is too low, by up to about half where that atom is much the lighter.", "search": "The learned potential PET-MAD relaxed 112 starts, which were made by docking it at random sites. It then tried 96 changes to the lowest. Another learned potential relaxed 144 more starts. DFT relaxed 4 of the proposed structures.", "known_errors": ["Against 9 binding energies of H, O and small molecules on Ru, Rh and Ir, derived from measurements, the mean absolute error was 0.33 eV (29% of the mean size) in rev-vdW-DF2, 0.49 (43%) in r²SCAN+rVV10, 0.33 (29%) in optB88-vdW and 0.29 (25%) in RPBE. In rev-vdW-DF2, all of them were too strong. RPBE's error is mostly that of NH₃ and two alkanes, which it binds too weakly or not at all. In rev-vdW-DF2, 7 differences between them of over 0.2 eV (0.61 on average) were 25% off, and 100% had the right sign. So rev-vdW-DF2 missed our pass mark (0.2 eV and 25%, with differences under 50% off and 85% right in sign). Trends between faces are barely tested. No measured case had a halogen, a precursor or a large ligand, or was on Mo or a compound.", "In all 26 whole reactions that were checked against tabulated enthalpies (of metal halides, carbonyls and RuO₄), all four methods put the way from the gaseous precursor to the film too far uphill, by a mean 1.6 to 1.9 eV a molecule (47% to 57% of the mean size). Their spread doesn't show this error, and how it's shared among the steps is unknown.", "A random 75 early fragments were searched again, about three times as hard and from another seed. In rev-vdW-DF2 that found a state over 0.1 eV lower (3% of a mean formation energy) in 6 of them, by at most 0.8 eV. The larger ones among them had had about 50 to 65 starts on PET-MAD, where later ones have 112."], "first_starts_that_became_something_else_on_PET-MAD": {"Ru(CH2C(CH)CH2)(CO)2* + CO*": 32, "Ru(CH2C(CH)CH2)(CO)* + 2 CO*": 7, "Ru(CH2C(CH2)CHCO)(CO)2*": 2, "Ru(CH2C(CH)CH2)* + 3 CO*": 1, "others": 6}, "formation_energy_eV": {"reaction": "Ru(solid) + 7 CH4(g) + 3 H2O(g) → Ru(CH2C(CH)CH2)(CO)3* + 14.5 H2(g)", "rev-vdW-DF2": 5.9, "r²SCAN+rVV10": 6.58, "optB88-vdW": 5.81, "RPBE": 8.95, "range": "3.14 eV, 46% of their mean size (0.77 eV without RPBE)", "signs": "agree"}, "in_rev-vdW-DF2": {"bonded": "Ru to 4 Ru; C to 1 Ru (×5); O to 1 Ru (×2); C to 3 Ru", "bonds_to_the_slab_Å": {"Ru1–Ru(s)": [2.65, 2.7, 2.79, 2.88], "C2–Ru(s)": [2.07], "C4–Ru(s)": [2.5], "C5–Ru(s)": [2.16], "C8–Ru(s)": [2.16], "C13–Ru(s)": [2.0], "O14–Ru(s)": [2.37], "C15–Ru(s)": [2.12, 2.33, 2.47], "O16–Ru(s)": [2.14]}, "own_bonds_Å": {"Ru1–C2": 2.13, "C2–C4": 1.45, "C4–C5": 1.46, "C4–C8": 1.47, "Ru1–C11": 1.9, "C11–O12": 1.16, "Ru1–C13": 2.02, "C13–O14": 1.23, "Ru1–C15": 1.97, "C15–O16": 1.25}, "bader_charge_e": -1.3, "bader_charges_e": {"Ru1": 0.61, "C2": -0.32, "C4": -0.05, "C5": -0.15, "C8": -0.16, "C11": 0.94, "O12": -1.1, "C13": 0.56, "O14": -1.1, "C15": 0.4, "O16": -1.07}, "work_function_eV": {"clean": 5.2, "with_it": 5.32}, "d_band_centre_of_the_bonded_atoms_when_clean_eV": -1.38, "largest_move_of_a_slab_atom_Å": 0.14, "wavenumbers_cm-1": "53 54 65 93 109 112 129 160 183 212 267 276 307 351 352 381 389 401 416 436 446 474 482 514 539 565 610 652 684 768 839 908 955 987 1001 1075 1238 1280 1386 1393 1403 1520 1988 2927 2934 2978 3012 3048", "poses_and_their_eV_above_it_on_the_structures_mesh": [["Ru to 4 Ru; C to 1 Ru (×5); O to 1 Ru (×2); C to 3 Ru", 0.0], ["Ru to 4 Ru; C to 2 Ru (×2); C to 1 Ru (×4); O to 2 Ru", 0.07], ["Ru to 4 Ru; C to 1 Ru (×4); C to 2 Ru; O to 2 Ru", 0.14], ["Ru to 4 Ru; C to 1 Ru (×5); C to 2 Ru; O to 1 Ru", 0.22]], "structure_Å": "Ru1 0.00 0.00 1.87; C2 -0.06 2.11 2.12; H3 0.80 2.56 2.63; C4 -1.22 2.98 1.99; C5 -2.59 2.49 1.93; H6 -2.76 1.50 2.37; H7 -3.34 3.23 2.24; C8 -1.00 4.42 1.93; H9 -1.85 5.03 2.29; H10 -0.05 4.77 2.36; C11 0.06 -0.20 3.75; O12 0.07 -0.30 4.90; C13 -1.72 -1.06 1.72; O14 -2.48 -1.90 2.19; C15 1.71 -0.92 1.55; O16 2.53 -1.70 2.09; Ru(s) 1.99 0.24 -0.20; Ru(s) 0.24 -1.81 -0.23; Ru(s) 0.01 2.00 0.05; Ru(s) -1.84 -0.12 -0.03; Ru(s) -2.67 2.37 -0.23; Ru(s) -0.91 4.50 -0.22; Ru(s) -3.51 -2.22 0.08; Ru(s) 2.91 -2.27 0.07"}, "run_times": ["a search for a fragment's poses with the learned potential PET-MAD (112 atoms): 1,159 s on 16 vCPUs (AMD EPYC).", "relaxations with a learned potential, and not DFT (112 atoms): 42 s on one shared H100.", "rev-vdW-DF2 relaxation of a slab, 5 runs (96 to 112 atoms): 107 to 1,072 s each on 16 vCPUs (AMD EPYC, Intel Xeon).", "rev-vdW-DF2 single point on a slab, with a search for lower electronic states, 4 runs (96 to 112 atoms): 45 to 1,962 s each on 16 vCPUs (AMD EPYC, Intel Xeon).", "r²SCAN+rVV10 single point on a slab, with a search for lower electronic states, 2 runs (96 to 112 atoms): 422 to 596 s each on 16 vCPUs (Intel Xeon).", "optB88-vdW single point on a slab, with a search for lower electronic states, 2 runs (96 to 112 atoms): 58 to 90 s each on 16 vCPUs (AMD EPYC).", "RPBE single point on a slab, with a search for lower electronic states, 2 runs (96 to 112 atoms): 39 to 63 s each on 16 vCPUs (AMD EPYC, Intel Xeon).", "rev-vdW-DF2 force constants of an adsorbate by finite differences in the DFT code, 3 runs (112 atoms): 1,059 to 3,429 s each on 16 vCPUs (AMD EPYC, Intel Xeon)."]}